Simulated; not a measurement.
{"formula": "V4Co5As5", "space_group": "I-4", "property": "dielectric response", "method": {"name": "r²SCAN perturbation theory, at 0 K", "program": "dft"}, "notes": ["In our tests on crystals that have gaps under 1.5 eV and no Pb or Bi, the electronic permittivity was up to 40% off.", "The indices and the reflectance, at normal incidence, hold well below the gap and above the vibrations, and the polarisability is by Clausius and Mossotti's relation. A single permittivity is a mean over directions, and the single index and the reflectance follow from the mean electronic permittivity. The principal indices are listed lowest first, and the birefringence is their spread.", "Tensors have x along a and y in the plane of a and b, and a Born tensor is that of the atom at its site's listed position, with a row for each direction of the field. An element's sites are numbered in the structure's order.", "The listed frequencies are harmonic, at Γ and transverse, with each degenerate set given once. Stability away from Γ wasn't calculated.", "The static permittivity is for a cell that keeps its shape, so it leaves out any part from a piezoelectric strain."], "caution": "Some of these results are doubtful; see the notes after them.", "structure": {"cell": {"a": 8.567, "c": 5.46}, "sites": [["V", "8g", 0.0986, 0.201, 0.2541], ["Co", "2a", 0, 0, 0], ["Co", "8g", 0.1066, 0.7109, 0.4824], ["As", "2c", 0, 0.5, 0.25], ["As", "8g", 0.0922, 0.2115, 0.7551]], "relaxed_in": "r²SCAN", "starting_structure": "a calculated one from the Open Quantum Materials Database"}, "values": {"static_permittivity": 33.5, "electronic_permittivity": 22.8, "ionic_permittivity": 10.7, "refractive_index": 4.77, "principal_refractive_indices": [4.765, 4.765, 4.783], "birefringence": 0.018, "reflectance_below_the_gap": 0.427, "electronic_polarisability_Å3_per_formula_unit": 42.0, "static_permittivity_tensor": [[33.4, 0, 0], [0, 33.4, 0], [0, 0, 33.5]], "electronic_permittivity_tensor": [[22.7, 0, 0], [0, 22.7, 0], [0, 0, 22.9]], "born_charges_e": [{"site": "V", "mean": 4.08, "tensor": [[4.15, 0.14, -0.29], [0.28, 4.08, -0.32], [0.23, -0.05, 4.02]]}, {"site": "Co1", "mean": -5.78, "tensor": [[-5.58, -0.81, 0], [0.81, -5.58, 0], [0, 0, -6.18]]}, {"site": "Co2", "mean": -5.21, "tensor": [[-5.56, 0.73, -0.52], [0.15, -4.95, -1.08], [-0.12, -0.5, -5.12]]}, {"site": "As1", "mean": 1.77, "tensor": [[1.86, 0.04, 0], [-0.04, 1.86, 0], [0, 0, 1.58]]}, {"site": "As2", "mean": 2.13, "tensor": [[2.2, -0.07, 0.13], [-0.01, 1.95, 0.2], [0.11, 0.17, 2.25]]}], "infrared_active_frequencies_cm-1": [142, 154, 159, 176, 191, 194, 222, 243, 250, 257, 270, 274, 287, 295, 301, 309, 311, 321, 331, 340], "permittivity_that_each_adds": [0.13, 0.01, 0.05, 0.03, 0.08, 0.0, 0.0, 0.03, 0.06, 0.17, 0.62, 0.06, 0.04, 2.39, 0.36, 0.56, 2.19, 2.4, 0.57, 0.94], "other_optical_frequencies_cm-1": [161, 166, 168, 237, 238, 282, 287, 324, 335], "highest_polar_longitudinal_frequency_cm-1": 380}, "ground_state": {"method": "r²SCAN", "program": "dft", "energy_above_hull_meV_per_atom": 0, "magnetic_order": "none"}, "notes_on_the_results": {"notes": ["The k-mesh may be coarse for the vibrations. It wasn't refined further, since a small error in their forces would change the static permittivity by under 4%.", "The least direct gap is only 1.05 eV in r²SCAN, whose gaps are usually too narrow, so the electronic permittivity and the figures that grow with it may be too large. In our tests r²SCAN's ε∞ was 7% above measurement in GaAs, but 29% in Cu₂O, whose band edge has d states.", "Of the 10.7 that the ions add to the mean permittivity, 2.40 comes from the vibration at 321 cm⁻¹ (kinetic energy 43% V, 33% Co and 23% As), 2.39 from that at 295 cm⁻¹ (50% Co, 26% As and 25% V) and 2.19 from that at 311 cm⁻¹ (60% Co, 25% V and 15% As). The lowest vibration that adds 0.1 or more is at 142 cm⁻¹ (72% As and 23% Co), and adds 0.13. The polar vibrations' mean frequency, weighted by what each adds and taken over inverse squares, is 296 cm⁻¹.", "The lowest optical vibration's kinetic energy is 72% As and 23% Co, and the highest one's 46% V, 36% Co and 18% As.", "The remaining notes are on the crystal's structure and ground state.", "At its size, the gap in r²SCAN is typically 20 to 40% too narrow, by our tests, and can be under half the real one."], "on_the_method": {"known_error": "In our tests against measurements, in r²SCAN, electronic permittivities over 5, in transition metals' compounds, were typically 16% too high (12 crystals), and static ones from 20 to 40 were 16% off (20, mostly measured at room temperature)."}}, "run_times": {"this_property": ["r²SCAN DFPT Γ-point phonons, permittivity and Born charges with their ground state (14 atoms, 108 k-points, further k-points of its own for the field's response): 2.3 min on 16 vCPUs (Intel Xeon)."]}}